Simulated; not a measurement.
{"formula": "CaSe", "space_group": "Fm-3m", "property": "the elastic constants, and the bulk, shear and Young's moduli", "method": {"name": "small strains, starting from the crystal as relaxed in r²SCAN+rVV10", "program": "our DFT code", "run_in": "r²SCAN+rVV10", "as_run": ["Our DFT code strained the relaxed crystal, in r²SCAN+rVV10."], "in_general": "The cell is strained slightly along each independent direction, its atoms are relaxed, and the elastic constants are read from the stresses, in the ground state's own method and magnetic order. The moduli are Hill's means for a dense polycrystal at 0 K. They say how a perfect crystal gives at first, and nothing of when it yields or breaks. Our DFT code, VASP or ABINIT gives the forces and stresses, and our own scripts fit the constants to them. Outside our DFT code they also relax the atoms, and they correct VASP's stress for its cutoff."}, "notes": ["Our DFT code strained the relaxed crystal, in r²SCAN+rVV10."], "structure": {"cell": {"a": 5.909}, "sites": [["Ca", "4a", 0, 0, 0], ["Se", "4b", 0.5, 0.5, 0.5]], "relaxed_in": "r²SCAN+rVV10", "starting_structure": "a measured one from the Crystallography Open Database"}, "values": {"bulk_modulus_in_GPa": 54, "shear_modulus_in_GPa": 37, "Young's_modulus_in_GPa": 91}, "notes_on_the_results": {"notes": ["Elastic constants in GPa (atoms relaxed under strains of about 1%): C₁₁ = 123, C₁₂ = 19.2, C₄₄ = 29.8.", "A polycrystal, by Hill's mean: bulk modulus 53.9 GPa, shear modulus 37.3 GPa, Young's modulus 90.9 GPa, Poisson's ratio 0.22."]}, "run_times": {"this_calculation": ["Our DFT code, r²SCAN+rVV10 relaxation in a fixed cell for the elastic constants, 2 runs (2 atoms, 7×7×7 k-mesh, 1 step): 4 s each on 4 vCPUs (Intel Xeon)."]}}